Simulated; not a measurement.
{"formula": "LaRh3GaB", "space_group": "Cmcm", "property": "relaxed structure and formation energy", "method": {"name": "r²SCAN", "program": "dft", "known_error": "On alloys and other crystals with few anions or none in our tests, it missed measured formation enthalpies by 0.05 eV per atom and volumes by 1.5% on average. Its competing phases and elements may have used any of our builds. Put on one zero, their energies agreed within 0.13 meV per atom in nine of ten, but about one magnetic run in fifty ended in another state."}, "notes": ["A learned potential took the relaxation's first steps, and DFT finished it. No distortion of lower symmetry was looked for, except any that an order of spins or orbitals brings, so the crystal may be unstable against one.", "The hull is built from a list of measured and predicted phases of these elements, in the same method. Most of those were relaxed by a learned potential and then loosely by DFT, which in a few left the potential's cell as it was.", "In our tests the cohesive energies of 22 transition metals missed by 0.4 eV per atom on average, and a compound carries its elements' errors in proportion.", "The states at the Fermi level are averaged over about 0.1 eV.", "A label such as Rh1 counts that element's sites, in the structure's order.", "Our list of phases has no other structure of this formula, so none was compared."], "structure": {"cell": {"a": 5.788, "b": 12.218, "c": 5.79}, "sites": [["La", "4c", 0, 0.2486, 0.25], ["Rh", "4c", 0, 0.6865, 0.25], ["Rh", "8e", 0.2548, 0, 0], ["Ga", "4c", 0, 0.8842, 0.25], ["B", "4c", 0, 0.5169, 0.25]], "relaxed_in": "r²SCAN", "before_relaxation": {"source": "a calculated one from the Alexandria database", "space_group": "Cmcm", "cell": {"a": 5.817, "b": 12.318, "c": 5.818}, "sites": [["La", "4c", 0, 0.2501, 0.25], ["Rh", "4c", 0, 0.684, 0.25], ["Rh", "8e", 0.2528, 0, 0], ["Ga", "4c", 0, 0.8813, 0.25], ["B", "4c", 0, 0.5145, 0.25]]}}, "values": {"formation_energy_eV_per_atom": -0.735, "energy_above_hull_meV_per_atom": 72, "cohesive_energy_eV_per_atom": 5.62, "band_gap_eV": 0.0, "states_at_fermi_level_per_eV_per_atom": 0.16, "unenhanced_sommerfeld_coefficient_mJ_per_K2_per_mol_of_atoms": 0.39, "density_g_per_cm3": 8.57, "volume_Å3_per_atom": 17.06, "magnetic_order": "none", "dimensions_of_bonding": 3, "is_polar": false, "nearest_neighbours_Å": {"Rh–B": 2.04, "Rh–Ga": 2.41, "La–Rh": 2.99}, "neighbours": {"La": "4 Rh (2 at 2.99 and 2 at 3.00 Å), 1 B at 3.28 Å and 4 Ga (2 at 3.32 and 2 at 3.33 Å)", "Rh1": "1 B at 2.07 Å, 1 Ga at 2.41 Å (B–Rh–Ga 180°), 4 La (2 at 2.99 and 2 at 3.00 Å) and 4 Rh at 3.05 Å", "Rh2": "2 B at 2.04 Å (92° apart), 2 Ga at 2.50 Å and 6 Rh at 2.84 to 3.05 Å", "Ga": "5 Rh (1 at 2.41 and 4 at 2.50 Å), 2 B at 3.32 Å and 4 La (2 at 3.32 and 2 at 3.33 Å)", "B": "5 Rh (4 at 2.04 and 1 at 2.07 Å) and 1 La at 3.28 Å [BRh₅La octahedron, uneven bonds, angles 84 to 96°]"}, "lowest_mixture_of_other_formulas": [{"formula": "LaRh3Ga2", "space_group": "P6/mmm", "share_of_atoms": 0.5, "formation_energy_eV_per_atom": -0.872, "structure_is_from": "the Materials Project"}, {"formula": "La2Rh5B4", "space_group": "Fmmm", "share_of_atoms": 0.275, "formation_energy_eV_per_atom": -0.762, "structure_is_from": "the Materials Project"}, {"formula": "La2Rh9B6", "space_group": "P6/mmm", "share_of_atoms": 0.142, "formation_energy_eV_per_atom": -0.709, "structure_is_from": "the Materials Project"}, {"formula": "LaRh3B", "space_group": "Pm-3m", "share_of_atoms": 0.083, "formation_energy_eV_per_atom": -0.733, "structure_is_from": "the Materials Project"}], "energy_above_that_mixture_meV_per_atom": 72}, "notes_on_the_results": {"notes": ["The formation energy is relative to double hcp La, fcc Rh, α-Ga and α-rhombohedral B.", "No lower state came from starting with parallel spins.", "It has no gap, as the valence and conduction bands overlap, by at least 0.29 eV."]}, "run_times": {"relaxation_and_ground_state": ["The learned potential PET-MAD, first guess at the structure, which DFT may not use (12 atoms): 9 s on 4 vCPUs (Intel Xeon).", "r²SCAN single point, 4 runs (12 atoms): from 10 s (144 k-points, light settings) to 32 s (144 k-points, spin-polarised, light settings) on 4 vCPUs, summing to 79 s.", "r²SCAN single point (12 atoms, 480 k-points): 6 s on 16 vCPUs (AMD EPYC).", "r²SCAN relaxation (12 atoms, 200 k-points, 6 steps): 10 s on 16 vCPUs (AMD EPYC).", "r²SCAN single point with band energies, 3 runs (12 atoms, 300 k-points): from 10 s (bands at 30 k-points) to 35 s (bands at 638 k-points) on 16 vCPUs, summing to 64 s.", "r²SCAN single point with band energies (12 atoms, 300 k-points, bands at 26 k-points): 21 s on 4 vCPUs (AMD EPYC).", "Together these used 29 vCPU-minutes."]}}